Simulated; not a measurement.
{"fragment": "CF2", "formula": "CF2", "face": "Ir(211)", "about": "Part of a network of reactions for the thermal atomic layer deposition of Ir on itself. The slab was cut from the crystal at rev-vdW-DF2's lattice (a = 3.859 Å), and is 8.5 Å thick, with its lowest 50% of atoms held. It has (111) terraces three atoms wide, between (100) steps. In rev-vdW-DF2's tests of this slab with Cl, CO and an adatom, a finer k-mesh than the energies' moved an energy of adsorption by up to 0.008 eV (0.4%), a wider cell (where the site was the same) by 0.009 eV (0.5%), and more held layers by 0.02 eV (1.2%), where the percentages are of those energies' mean size.", "method": "Plane-wave PAW DFT. rev-vdW-DF2 made the structures and vibrations, from starts that learned potentials proposed, and r²SCAN+rVV10, optB88-vdW and RPBE are single points on those structures. optB88-vdW is close kin to rev-vdW-DF2, so their agreement shows little, and RPBE has no dispersion, so it binds large fragments too weakly. A star marks what is adsorbed. Each fragment is alone in its cell on a clean face, where a film that grows is crowded and rough. Energies are electronic, with no zero-point energy unless they say so. The slab is Ir72, with its lowest 36 atoms held, in a cell of 1.09 nm² by 25 Å, with a dipole correction. Its k-mesh is 2×2 shifted for structures and 3×3 shifted for energies, which are extrapolated from a Gaussian smearing of 0.2 eV. Each energy had a search for lower electronic states. rev-vdW-DF2's also tested for a magnet, and the other methods have spin only where it found one. Free molecules and solids were relaxed in rev-vdW-DF2 too, in cells and meshes of their own, and each method has one cutoff for them and the slab. Atoms count as bonded within 1.22 times the sum of their covalent radii plus 0.1 Å, and hollows of different stacking aren't told apart. Wavenumbers are with the slab held still, so by the reduced mass the stretch of a bond to one of its atoms is too low, by up to about half where that atom is much the lighter.", "search": "The learned potential PET-MAD relaxed 112 starts, which were made by docking it at random sites. It then tried 64 changes to the lowest. Another learned potential relaxed 144 more starts. DFT relaxed 5 of the proposed structures.", "known_errors": ["Against 9 binding energies of H, O and small molecules on Ru, Rh and Ir, derived from measurements, the mean absolute error was 0.33 eV (29% of the mean size) in rev-vdW-DF2, 0.49 (43%) in r²SCAN+rVV10, 0.33 (29%) in optB88-vdW and 0.29 (25%) in RPBE. In rev-vdW-DF2, all of them were too strong. RPBE's error is mostly that of NH₃ and two alkanes, which it binds too weakly or not at all. In rev-vdW-DF2, 7 differences between them of over 0.2 eV (0.61 on average) were 25% off, and 100% had the right sign. So rev-vdW-DF2 missed our pass mark (0.2 eV and 25%, with differences under 50% off and 85% right in sign). Trends between faces are barely tested. No measured case had a halogen, a precursor or a large ligand, or was on Mo or a compound.", "A random 75 early fragments were searched again, about three times as hard and from another seed. In rev-vdW-DF2 that found a state over 0.1 eV lower (3% of a mean formation energy) in 6 of them, by at most 0.8 eV. The larger ones among them had had about 50 to 65 starts on PET-MAD, where later ones have 112."], "first_starts_that_became_something_else_on_PET-MAD": {"CF* + F*": 2}, "formation_energy_eV": {"reaction": "2 HF(g) + CH4(g) → CF2* + 3 H2(g)", "rev-vdW-DF2": 1.32, "r²SCAN+rVV10": 1.31, "optB88-vdW": 1.28, "RPBE": 1.96, "range": "0.68 eV, 46% of their mean size (0.04 eV without RPBE)", "signs": "agree"}, "in_rev-vdW-DF2": {"bonded": "C to 2 Ir", "bonds_to_the_slab_Å": {"C2–Ir(s)": [2.07, 2.07]}, "own_bonds_Å": {"F1–C2": 1.35, "C2–F3": 1.36}, "bader_charge_e": -0.3, "bader_charges_e": {"F1": -0.62, "C2": 0.94, "F3": -0.61}, "work_function_eV": {"clean": 5.53, "with_it": 5.79}, "d_band_centre_of_the_bonded_atoms_when_clean_eV": -1.9, "largest_move_of_a_slab_atom_Å": 0.06, "wavenumbers_cm-1": "52 142 152 255 271 435 598 992 1039", "poses_and_their_eV_above_it_on_the_structures_mesh": [["C to 2 Ir", 0.0], ["C to 1 Ir", 0.27], ["C to 2 Ir", 0.27], ["C to 1 Ir", 0.29]], "structure_Å": "F1 0.00 0.00 1.99; C2 -0.80 -0.99 1.54; F3 -1.31 -1.60 2.64; Ir(s) -2.19 -0.56 0.06; Ir(s) -0.11 -2.26 0.06"}, "run_times": ["a search for a fragment's poses with the learned potential PET-MAD (75 atoms): 508 s on 16 vCPUs (Intel Xeon).", "relaxations with a learned potential, and not DFT (75 atoms): 16 s on one shared H100.", "rev-vdW-DF2 relaxation of a slab, 6 runs (72 to 75 atoms): 37 to 263 s each on 16 vCPUs (AMD EPYC, Intel Xeon).", "rev-vdW-DF2 single point on a slab, with a search for lower electronic states, 3 runs (72 to 75 atoms): 23 to 314 s each on 16 vCPUs (AMD EPYC).", "r²SCAN+rVV10 single point on a slab, with a search for lower electronic states, 2 runs (72 to 75 atoms): 120 to 605 s each on 16 vCPUs (AMD EPYC, Intel Xeon).", "optB88-vdW single point on a slab, with a search for lower electronic states, 2 runs (72 to 75 atoms): 48 to 81 s each on 16 vCPUs (AMD EPYC).", "RPBE single point on a slab, with a search for lower electronic states, 2 runs (72 to 75 atoms): 37 to 189 s each on 16 vCPUs (AMD EPYC, Intel Xeon).", "rev-vdW-DF2 force constants of an adsorbate by finite differences in the DFT code (75 atoms): 393 s on 16 vCPUs (Intel Xeon)."]}